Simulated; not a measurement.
{"formula": "AgHgI2", "space_group": "P-1", "property": "refractive index and optical absorption", "method": {"name": "r²SCAN+rVV10 by independent particles, moved to HSE06's gap, without excitons, local fields, phonons or spin–orbit coupling", "program": "dft", "known_error": "In our tests on 54 crystals with direct gaps over 1.2 eV, it missed the refractive index measured below the gap by 3% on average, while Abbe numbers were about a quarter too high, and absorption near the edge was often only half the measured."}, "notes": ["Local fields would lower the index and the absorption most for light polarised perpendicular to its layers. In our tests on four layered semiconductors, that index less the one within the layers was 0.2 to 0.6 too high, so a large birefringence may be half the real one, and a small one many times too small or of the wrong sign. If p, d or f levels of Hg and I form a band edge, spin–orbit coupling mixes them, which can shrink the spread between polarisations.", "The onsets share the error of HSE06's gap. In our tests on 80 compounds of Cu or Ag, HSE06 missed the measured gap by 0.35 eV on average, and was usually too narrow.", "Coordinates of k are in the reciprocal axes of the conventional cell.", "The remaining notes are on the crystal's structure and ground state.", "r²SCAN+rVV10 puts Cu's and Ag's filled d levels too high, so such a compound's gap is typically 1 to 2 eV too narrow, and can close."], "caution": "Some of these results are doubtful; see the notes after them.", "values": {"refractive_index_at_long_wavelengths": 2.43, "electronic_permittivity": 5.92, "refractive_index_at_589_nm": 2.65, "refractive_index_at_589_nm_by_polarisation": {"at 49° from c": 2.32, "at 38° from a": 2.42, "at 31° from b": 3.14}, "birefringence_at_long_wavelengths": 0.577, "birefringence_at_589_nm": 0.819, "abbe_number": null, "onset_of_direct_absorption_at_1_per_μm_eV": 2.86, "onset_above_band_gap_eV": 0.49, "onset_of_direct_absorption_at_10_per_μm_eV": 3.02, "direct_absorption_at_589_nm_per_μm": 0, "efficiency_of_an_ideal_solar_cell_0.5_μm_thick_by_direct_absorption_percent": 5.0}, "structure": {"cell": {"a": 4.517, "b": 7.688, "c": 8.478, "alpha": 89.62, "beta": 74.83, "gamma": 72.55}, "sites": [["Ag", "2i", 0.1788, 0.1244, 0.0196], ["Hg", "2i", 0.3711, 0.8756, 0.5587], ["I", "2i", 0.0586, 0.6341, 0.6867], ["I", "2i", 0.2799, 0.7745, 0.1649]], "relaxed_in": "r²SCAN+rVV10", "starting_structure": "a calculated one from the Alexandria database"}, "ground_state": {"method": "r²SCAN+rVV10", "program": "dft", "energy_above_hull_meV_per_atom": 6, "magnetic_order": "none"}, "notes_on_the_results": {"notes": ["Every transition is moved up by 0.65 eV, which makes the least direct gap 2.86 eV, as in HSE06. The band gap in HSE06 is 2.37 eV, and without phonons nothing is absorbed between the two.", "The transition across r²SCAN+rVV10's least direct gap, at a point near k = (0.03, 0.28, 0.1), is allowed: its Kane energy 2|p|²/m is 1.19 eV, as a mean over polarisations.", "Some polarisation reaches 1 per μm at 2.86 eV, and at 2.98 eV all of them do, a spread of 0.12 eV. The first polarisation lies at 22° from a and the last at 22° from c, 84° apart.", "Up to 10 eV, the mean ε₂, smoothed by 0.1 eV, has peaks of 6.0 at 3.3 eV, 6.6 at 4.7 eV and 7.0 at 5.7 eV.", "The mean index rises by 0.2404 from 656 to 486 nm, for an Abbe number of 6.9, which doesn't count, since with phonons the crystal would absorb some of that light across its indirect gap.", "Sunlight (AM1.5G) offers 7.8 mA/cm² above the band gap of 2.37 eV, of which a film 500 nm thick on a mirror, with no reflection at its front, absorbs 2.6 by direct transitions. With only the radiative loss of a perfect absorber with that gap, a film's efficiency would be 5.0%. With so indirect a gap a real film also absorbs with a phonon's help, as silicon does, and could be far more efficient.", "Spin–orbit coupling, which is left out, narrows the least direct gap by 0.18 eV, and may move the onsets by as much."]}, "run_times": {"this_property": ["HSE06 single point with band energies (8 atoms, 40 k-points, bands at 8 k-points): 35 s on 16 vCPUs (Intel Xeon).", "r²SCAN+rVV10 single point with independent-particle optics (8 atoms, 72 k-points, 36-point k-mesh for the optics, 120 bands, k·p interpolation between the k-points): 90 s on 4 vCPUs (Intel Xeon).", "r²SCAN+rVV10 single point with independent-particle optics (8 atoms, 72 k-points, 1 k-point for the optics, 17 empty bands): 45 s on 4 vCPUs (Intel Xeon).", "Together these used 18 vCPU-minutes."]}}